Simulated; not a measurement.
{"formula": "CaCo2In3", "space_group": "Cmcm", "property": "relaxed structure and formation energy", "method": {"name": "r²SCAN", "program": "dft", "known_error": "On magnetic metals in our tests, it missed measured formation enthalpies by 0.08 eV per atom and volumes by 2% on average. Its competing phases and elements may have used any of our builds. Put on one zero, their energies agreed within 0.13 meV per atom in nine of ten, but about one magnetic run in fifty ended in another state."}, "notes": ["The hull is built from a list of measured and predicted phases of these elements, in the same method. Most of those were relaxed by a learned potential and then loosely by DFT, which in a few left the potential's cell as it was.", "In our tests the cohesive energies of 22 transition metals missed by 0.4 eV per atom on average, and a compound carries its elements' errors in proportion.", "The states at the Fermi level are averaged over about 0.1 eV.", "A label such as In1 counts that element's sites, in the structure's order.", "Our list of phases has no other structure of this formula, so none was compared.", "r²SCAN puts the magnetic metals Cr, Fe and Co too low in energy beside many of their compounds, so one that has been made can seem unstable, most of all where that element is among its competing phases. In our tests, the formation energies of CoSb, Co₂P, Zr₂Co, HfCo₂, FeGe, FeSi and Cr₃Si lay about 0.1 to 0.2 eV per atom above measured ones, but those of Pt's alloys with Cr or Fe (CrPt₃, FePt, FePt₃ and Fe₃Pt) lay about as far below.", "r²SCAN can give a metal moments that are too large, or that the real one lacks, and can choose the wrong order."], "caution": "Some of these results are doubtful; see the notes after them.", "structure": {"cell": {"a": 9.893, "b": 9.009, "c": 5.43}, "sites": [["Ca", "4c", 0, 0.1144, 0.25], ["Co", "8e", 0.2643, 0, 0], ["In", "4c", 0, 0.4691, 0.25], ["In", "8g", 0.1773, 0.7632, 0.25]], "relaxed_in": "r²SCAN", "before_relaxation": {"source": "a guess, made by putting other elements into a known structure and scaling its cell", "space_group": "Cmcm", "cell": {"a": 10.518, "b": 8.157, "c": 5.631}, "sites": [["Ca", "4c", 0, 0.1615, 0.25], ["Co", "8e", 0.2988, 0, 0], ["In", "4c", 0, 0.5543, 0.25], ["In", "8g", 0.1946, 0.7804, 0.25]]}}, "values": {"formation_energy_eV_per_atom": -0.09, "energy_above_hull_meV_per_atom": 210, "cohesive_energy_eV_per_atom": 3.21, "band_gap_eV": 0.0, "states_at_fermi_level_per_eV_per_atom": 0.39, "unenhanced_sommerfeld_coefficient_mJ_per_K2_per_mol_of_atoms": 0.91, "density_g_per_cm3": 6.9, "volume_Å3_per_atom": 20.16, "magnetic_order": "ferromagnetic", "kind_of_order_is_decided_in_this_method": true, "net_moment_μB_per_formula_unit": 3.04, "dimensions_of_bonding": 3, "is_polar": false, "nearest_neighbours_Å": {"Co–In": 2.67, "Ca–Co": 3.12}, "neighbours": {"Ca": "4 Co at 3.12 Å, 9 In at 3.20 to 3.62 Å and 2 Ca at 3.41 Å", "Co": "6 In (2 at 2.67, 2 at 2.71 and 2 at 2.79 Å), 2 Co at 2.72 Å and 2 Ca at 3.12 Å", "In1": "4 Co at 2.71 Å, 4 In (2 at 2.77 and 2 at 3.18 Å) and 1 Ca at 3.20 Å", "In2": "4 Co (2 at 2.67 and 2 at 2.79 Å), 4 In (2 at 3.08, 1 at 3.18 and 1 at 3.51 Å) and 4 Ca (2 at 3.42, 1 at 3.46 and 1 at 3.62 Å)"}, "lowest_mixture_of_other_formulas": [{"formula": "CaIn2", "space_group": "P6_3/mmc", "share_of_atoms": 0.5, "formation_energy_eV_per_atom": -0.594, "structure_is_from": "the Materials Project"}, {"formula": "Co", "share_of_atoms": 0.278}, {"formula": "CoIn3", "space_group": "P4_2/mnm", "share_of_atoms": 0.222, "formation_energy_eV_per_atom": -0.011, "structure_is_from": "the Materials Project"}], "energy_above_that_mixture_meV_per_atom": 210}, "notes_on_the_results": {"notes": ["DFT reaches this structure both by itself and after a learned potential has taken the relaxation's first steps. No distortion of lower symmetry was looked for, except any that an order of spins or orbitals brings, so the crystal may be unstable against one.", "The crystal's relaxation moved far from the starting structure.", "The formation energy is relative to fcc Ca, ferromagnetic fcc Co (lower in r²SCAN than its usual form) and tetragonal In."]}, "run_times": {"relaxation_and_ground_state": ["The learned potential PET-OMat, first guess at the structure, which DFT may not use (12 atoms): 18 s on 4 vCPUs (AMD EPYC).", "r²SCAN single point, 3 runs (12 atoms): from 16 s (180 k-points, light settings) to 23 s (36 k-points, spin-polarised) on 4 vCPUs (AMD EPYC), summing to 60 s.", "r²SCAN single point, 26 runs (spin-polarised): from 10 s (12 atoms, 192 k-points, light settings) to 61 s (24 atoms, 180 k-points) on 16 vCPUs (AMD EPYC), summing to 9.9 min.", "r²SCAN relaxation, 6 runs (spin-polarised): from 11 s (12 atoms, 75 k-points, 3 steps) to 74 s (24 atoms, 80 k-points, 7 steps) on 16 vCPUs (AMD EPYC), summing to 3.6 min.", "r²SCAN single point with band energies (12 atoms, 360 k-points, bands at 171 k-points, spin-polarised): 32 s on 16 vCPUs (AMD EPYC).", "Together these used 3.8 vCPU-hours."]}}